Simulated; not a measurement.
{"formula": "CsAgInBr6", "space_group": "C2", "property": "refractive index and optical absorption", "method": {"name": "r²SCAN+rVV10 by independent particles, moved to HSE06's gap, without excitons, local fields, phonons or spin–orbit coupling", "program": "dft", "known_error": "We have no test on magnets, and in our tests on 54 other crystals with direct gaps over 1.2 eV, it missed the refractive index measured below the gap by 3% on average."}, "notes": ["Spin–orbit coupling, which is left out, may change the gap and this spectrum.", "The onsets share the error of HSE06's gap. We have no test on such magnets, and in our tests on 44 magnetic insulators of 3d metals HSE06 missed the measured gap by 0.7 eV on average.", "The remaining notes are on the crystal's structure and ground state.", "Without a U, the gap in r²SCAN+rVV10 of a compound with moments on an open d shell can be several times too narrow.", "r²SCAN+rVV10 can choose the wrong magnetic order, or give one to a crystal that really has none."], "caution": "Some of these results are doubtful; see the notes after them.", "values": {"refractive_index_at_long_wavelengths": 2.01, "electronic_permittivity": 4.08, "refractive_index_at_589_nm": 2.34, "refractive_index_at_589_nm_by_polarisation": {"at 16° from a": 1.8, "at 21° from c": 2.15, "nearly perpendicular to the ac plane": 2.97}, "birefringence_at_long_wavelengths": 0.402, "birefringence_at_589_nm": 1.163, "abbe_number": null, "onset_of_direct_absorption_at_1_per_μm_eV": 1.28, "onset_above_band_gap_eV": 0.07, "onset_of_direct_absorption_at_10_per_μm_eV": 1.29, "direct_absorption_at_589_nm_per_μm": 20, "efficiency_of_an_ideal_solar_cell_0.5_μm_thick_by_direct_absorption_percent": 21.1}, "structure": {"cell": {"a": 7.297, "b": 11.524, "c": 8.068, "beta": 94.4}, "sites": [["Cs", "2a", 0, 0, 0], ["Ag", "2b", 0, 0.3073, 0.5], ["In", "2b", 0, 0.6541, 0.5], ["Br", "4c", 0.1276, 0.473, 0.6953], ["Br", "4c", 0.1721, 0.7915, 0.7164], ["Br", "4c", 0.1924, 0.1509, 0.6728]], "relaxed_in": "r²SCAN+rVV10", "starting_structure": "a calculated one from the Alexandria database"}, "ground_state": {"method": "r²SCAN+rVV10", "program": "dft", "energy_above_hull_meV_per_atom": 82, "magnetic_order": "antiferromagnetic"}, "notes_on_the_results": {"notes": ["Every transition is moved up by 0.73 eV, which makes the least direct gap 1.28 eV, as in HSE06. The band gap in HSE06 is 1.20 eV, and without phonons nothing is absorbed between the two.", "The transition across r²SCAN+rVV10's least direct gap is weak: its Kane energy 2|p|²/m is 0.03 eV, as a mean over polarisations. No transition at that point up to 3.0 eV higher has a mean Kane energy of 1 eV. But absorption is strong just above that gap, so the transition across the least direct gap doesn't describe the edge.", "Up to 8 eV, the mean ε₂, smoothed by 0.1 eV, has 5 peaks, of which the lowest in energy and the most prominent are 1.2 at 1.3 eV, 3.6 at 2.1 eV, 1.5 at 3.0 eV and 1.1 at 4.6 eV.", "Light of 589 nm lies above the direct gap, so the index there is the real part of a complex one, which we haven't tested and which can change fast with the wavelength. The mean index doesn't rise from 656 nm to 486, where it is 2.44 and 1.79, so it has no Abbe number.", "The mean indices, the absorption, its onsets and the efficiency are from n and k averaged over the three principal polarisations, whose permittivities are the eigenvalues of the complex tensor. The electronic permittivity is the mean of those eigenvalues in the static limit, and so needn't be the mean index squared. At 589 nm the three polarisations have indices of 1.80, 2.26 and 2.96, and coefficients 4πk/λ of 0.68, 26 and 32 per μm. The principal polarisations aren't all linear here, so their indices differ from those of linear ones, which give the birefringence. Where the polarisations differ much, a real film or powder can be far from their mean, depending on its grains' size and orientation.", "Sunlight (AM1.5G) offers 39.9 mA/cm² above the band gap of 1.20 eV, of which a film 500 nm thick on a mirror, with no reflection at its front, absorbs 25.6 by direct transitions. With only the radiative loss of a perfect absorber with that gap, a film's efficiency would be 21.1%. That is as uncertain as the absorption near the edge.", "The shift exceeds the gap that it corrects, so the strength of the absorption near the edge is uncertain. Where that absorption is strong, the index is uncertain too, even at long wavelengths. In a magnet one shift for all transitions is crude, and those within an ion's own shell, which colour many such crystals, are missing."]}, "run_times": {"this_property": ["HSE06 single point with band energies (18 atoms, 12 k-points, bands at 6 k-points, spin-polarised): 60 s on 32 vCPUs (Intel Xeon).", "r²SCAN+rVV10 single point with independent-particle optics (18 atoms, 72 k-points, 197 bands, k·p interpolation between the k-points, spin-polarised): 4.7 min on 16 vCPUs (Intel Xeon).", "r²SCAN+rVV10 single point with independent-particle optics (18 atoms, 72 k-points, 1 k-point for the optics, 31 empty bands, spin-polarised): 2.3 min on 16 vCPUs (Intel Xeon).", "Together these used 2.4 vCPU-hours."]}}